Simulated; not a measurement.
{"formula": "Cu3SbS4", "space_group": "P-43m", "property": "optical response and colour of a metal", "method": {"name": "r²SCAN", "program": "dft", "known_error": "In our tests on 21 metals, its reflectance near 633 nm missed the measured one by 4 percentage points in the median, but by 19 to 28 in copper, TiN and AuAl₂, and in an earlier test by 38 in VN."}, "notes": ["The spectrum is that of independent particles, without local fields or spin–orbit coupling. The free electrons' damping isn't calculated, but taken as 0.1 eV. The transitions between bands are smeared by 0.1 eV, and their lifetimes, which would smooth peaks and dips, are left out.", "A reflectance is a flat surface's at normal incidence, and the colour is that of its mirror reflection in daylight. They and ε are means over polarisations. The film is free-standing and has that mean ε, and the sunlight is AM1.5G. The sphere is far smaller than the wavelength, and a value for a range is a mean over photon energy. The dip is the lowest clear local minimum from 390 to 750 nm, and its place is only rough.", "r²SCAN puts the filled d bands of Cu too high, so any transitions from them begin too low, in a true metal by some tenths of an eV.", "The lowest plasmon is taken as the first energy at which ε₁ rises through zero with an ε₂ under 2, or under 5 if that zero is sharp. The strongest peak of energy loss can lie far higher. Over 8 eV ε₁ often grazes zero, so the plasmon can be many eV wide, and another zero could have counted. Its energy hasn't been tested against measurement.", "The remaining notes are on the crystal's structure and ground state.", "r²SCAN puts Cu's and Ag's filled d levels too high, so such a compound's gap is typically 0.6 to 1.1 eV too narrow, and can close."], "values": {"unscreened_plasma_energy_of_free_electrons_eV": 1.88, "lowest_plasmon_eV": 18.04, "interband_onset_eV": null, "reflectance_percent": {"450 nm": 27, "550 nm": 26, "633 nm": 27, "650 nm": 27}, "permittivity_at_633_nm": {"ε1": 6.6, "ε2": 5.5}, "dip_in_reflectance": {"wavelength_nm": 500, "reflectance_percent": 22}, "interband_ε2": {"0.5 eV": 22, "0.75 eV": 15, "1 eV": 6.8, "1.25 eV": 3.6, "1.5 eV": 3.6, "2 eV": 5.5, "3 eV": 6.8, "5 eV": 7.5}, "colour_CIELAB": {"L*": 58, "a*": 5, "b*": -1, "C*": 5}, "sunlight_absorbed_by_an_opaque_piece_percent": 71, "daylight_through_a_10_nm_film_percent": 58, "absorption_of_a_small_sphere_in_water_um2_per_um3": {"400 to 700 nm": 9.5, "700 to 1350 nm": 8.0}, "mean_interband_ε2_from_800_to_2500_nm": 9.7}, "structure": {"cell": {"a": 5.371}, "sites": [["Cu", "3c", 0, 0.5, 0.5], ["Sb", "1a", 0, 0, 0], ["S", "4e", 0.2636, 0.2636, 0.2636]], "relaxed_in": "r²SCAN", "starting_structure": "a calculated one from the Alexandria database"}, "ground_state": {"method": "r²SCAN", "program": "dft", "energy_above_hull_meV_per_atom": 18, "magnetic_order": "none"}, "notes_on_the_results": {"notes": ["The DFT code found the electrons' ground state again for the spectrum, with its own PAW datasets, at the structure that an earlier build had relaxed. The spectrum's ε₁ includes, at each photon energy, the part from the empty bands above those that are summed, and from the atoms' cores where their datasets allow that.", "The mean ε₁ first rises through zero at 0.34 eV, but with an ε₂ of 16 that is too damped to count as a plasmon. The lowest zero that is sharp, or has little loss, is the plasmon at 18.04 eV.", "Up to 8 eV, the mean ε₂ of the transitions between bands has 5 peaks, of which the lowest in energy and the most prominent are 23 at 0.6 eV, 8.0 at 3.3 eV, 7.7 at 5.1 eV and 8.8 at 7.1 eV. It is already over 1 at 0.3 eV, the lowest energy that is looked at, so no onset is given. A clear window, in which it stays under 1 just above the plasmon, is looked for only where the plasmon lies under 5 eV.", "Between 0.5 and 5 eV, a small sphere of it in water absorbs with its most prominent peak at 1.05 eV, where its cross-section for each volume is 13 μm² per μm³ and ε is 0.56 + 6.2i. By 5 eV that cross-section has risen further, to 33. The sphere's plasmon needs ε₁ near −3.5 and a small ε₂."]}, "run_times": {"this_property": ["r²SCAN single point with independent-particle optics (8 atoms, 500 k-points, 47 empty bands, k·p interpolation between the k-points): 12 s on 16 vCPUs (Intel Xeon)."]}}